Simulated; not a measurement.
{"formula": "C12H12ClCuN4O4S4", "space_group": "P-1", "property": "band gap under pressure", "method": {"name": "r²SCAN+rVV10, from cells of slightly less and more volume with the shape and atoms relaxed, at 0 K", "program": "dft", "known_error": "In our tests of r²SCAN on nine mostly stiff crystals without moments, the gap's dE/d ln V was on average 1.0 eV from the measured one and its dE/dP 7 meV per GPa, though a soft crystal's error per GPa can be many times that."}, "notes": ["The remaining notes are on the crystal's structure and ground state.", "r²SCAN+rVV10 puts Cu's and Ag's filled d levels too high, so such a compound's gap is typically 0.6 to 1.1 eV too narrow, and can close."], "caution": "Some of these results are doubtful; see the notes after them.", "values": {"gap_slope_with_pressure_meV_per_GPa": null, "gap_slope_with_log_volume_eV": null, "least_direct_gap_slope_with_log_volume_eV": null, "hydrostatic_bulk_modulus_GPa": null}, "structure": {"cell": {"a": 7.433, "b": 7.532, "c": 16.018, "alpha": 95.82, "beta": 90.6, "gamma": 91.38}, "sites": [["Cu", "2i", 0.2087, 0.2487, 0.2531], ["C", "2i", 0.1255, 0.7582, 0.8626], ["C", "2i", 0.1741, 0.7594, 0.1509], ["C", "2i", 0.186, 0.9259, 0.3561], ["C", "2i", 0.2141, 0.6111, 0.3621], ["C", "2i", 0.2083, 0.7836, 0.4053], ["C", "2i", 0.215, 0.8098, 0.4931], ["C", "2i", 0.2622, 0.7035, 0.6538], ["C", "2i", 0.3164, 0.1773, 0.4945], ["C", "2i", 0.2952, 0.7763, 0.9031], ["C", "2i", 0.3111, 0.788, 0.9905], ["C", "2i", 0.3282, 0.3233, 0.0169], ["C", "2i", 0.4442, 0.7857, 0.8502], ["O", "2i", 0.1665, 0.2958, 0.6863], ["O", "2i", 0.2257, 0.0977, 0.7888], ["O", "2i", 0.3016, 0.4054, 0.816], ["O", "2i", 0.4668, 0.2221, 0.7162], ["N", "2i", -0.0108, 0.7437, 0.8264], ["N", "2i", 0.1679, 0.045, 0.3165], ["N", "2i", 0.2189, 0.4705, 0.3254], ["N", "2i", 0.4322, 0.2084, 0.1931], ["H", "2i", 0.0493, 0.7779, 0.1853], ["H", "2i", 0.1673, 0.7996, 0.6814], ["H", "2i", 0.2146, 0.6209, 0.1483], ["H", "2i", 0.2109, 0.2397, 0.4612], ["H", "2i", 0.2399, 0.3804, 0.9724], ["H", "2i", 0.278, 0.8488, 0.1807], ["H", "2i", 0.2562, 0.5837, 0.6864], ["H", "2i", 0.3787, 0.2739, 0.5421], ["H", "2i", 0.2533, 0.2284, 0.0507], ["H", "2i", 0.3899, 0.4292, 0.0599], ["H", "2i", 0.3983, 0.7611, 0.6564], ["H", "2i", 0.4179, 0.1226, 0.4513], ["S", "2i", 0.1156, 0.8172, 0.0478], ["S", "2i", 0.199, 0.6231, 0.5475], ["S", "2i", 0.2292, 1.0078, 0.5559], ["S", "2i", 0.5034, 0.7824, 0.0497], ["Cl", "2i", 0.2914, 0.2546, 0.7519]], "relaxed_in": "r²SCAN+rVV10", "starting_structure": "a measured one from the Crystallography Open Database"}, "ground_state": {"method": "r²SCAN+rVV10", "program": "dft", "energy_above_hull_meV_per_atom": 544, "band_gap_eV": 2.17, "magnetic_order": "none"}, "notes_on_the_results": {"notes": ["Under pressure the structure rearranges, with atoms moving by up to 0.22 Å, so the numbers that follow may be far off, and don't count as results. With 2% less and more volume (steps of 0.02 in ln V), and the shape and atoms relaxed, the pressure changes by +0.34 and −0.31 GPa, which is a bulk modulus of 16.3 GPa. Each 1% of volume changes a by 0.24%, b by 0.49% and c by 0.32%, and the angles too. The r²SCAN+rVV10 gap changes by −17 meV when squeezed and by +31 meV when stretched. Those make no single slope. The squeezed side alone gives a dE/d ln V of 0.87 eV and the stretched side 1.54, and neither counts as a result. The least direct gap changes by −20 meV when squeezed and by +32 meV when stretched. Those make no single slope. The squeezed side alone gives a dE/d ln V of 0.99 eV and the stretched side 1.62, and neither counts as a result.", "Its elastic constants didn't settle whether the structure is mechanically stable, and these results are for it with its symmetry kept.", "The remaining notes are on the crystal's structure and ground state.", "Its volume ends 7% smaller than in the measured structure from which it began. The calculation leaves out thermal and zero-point expansion."]}, "run_times": {"this_property": ["r²SCAN+rVV10 relaxation in a fixed cell, 11 runs (76 atoms, 50 k-points): from 32 s (2 steps) to 4.7 min (8 steps) on 16 vCPUs, summing to 26 min.", "r²SCAN+rVV10 single point with band energies, 3 runs (76 atoms, 12 k-points, bands at 29 k-points): 25 to 50 s each on 16 vCPUs, summing to 1.9 min.", "Together these used 7.4 vCPU-hours."]}}